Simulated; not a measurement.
{"formula": "Fe2(C2O4)(HPO4)2·2H2O", "space_group": "P-1", "property": "refractive index and optical absorption", "method": {"name": "r²SCAN+U+rVV10 by independent particles, moved to HSE06's gap, without excitons, local fields, phonons or spin–orbit coupling", "program": "dft", "known_error": "We have no test on magnets, and in our tests on 54 other crystals with direct gaps over 1.2 eV, it missed the refractive index measured below the gap by 3% on average."}, "notes": ["In a magnet one shift for all transitions is crude, and those within an ion's own shell, which colour many such crystals, are missing. Local fields would lower the index and the absorption most for light polarised perpendicular to its layers. In our tests on four layered semiconductors, that index less the one within the layers was 0.2 to 0.6 too high, so a large birefringence may be half the real one, and a small one many times too small or of the wrong sign.", "The onsets share the error of HSE06's gap. In our tests on 44 magnetic insulators of 3d metals, HSE06 missed the measured gap, mostly an edge of absorption, by 0.7 eV on average, and was usually too wide.", "Coordinates of k are in the reciprocal axes of the conventional cell.", "The remaining notes are on the crystal's structure and ground state.", "In our tests on oxides, the gap in r²SCAN with a U missed measured ones by 0.5 eV on average, and was about as often too wide as too narrow.", "r²SCAN+U+rVV10 can choose the wrong magnetic order, or give one to a crystal that really has none."], "values": {"refractive_index_at_long_wavelengths": 1.69, "electronic_permittivity": 2.84, "refractive_index_at_589_nm": 1.72, "refractive_index_at_589_nm_by_polarisation": {"at 52° from b": 1.63, "at 38° from a": 1.71, "at 48° from c": 1.81}, "birefringence_at_long_wavelengths": 0.17, "birefringence_at_589_nm": 0.19, "abbe_number": 27, "onset_of_direct_absorption_at_1_per_μm_eV": 4.16, "onset_above_band_gap_eV": 0.03, "onset_of_direct_absorption_at_10_per_μm_eV": 4.21, "direct_absorption_at_589_nm_per_μm": 0, "efficiency_of_an_ideal_solar_cell_0.5_μm_thick_by_direct_absorption_percent": 0.0}, "structure": {"cell": {"a": 4.989, "b": 7.555, "c": 7.571, "alpha": 96.14, "beta": 101.17, "gamma": 107.08}, "sites": [["Fe", "2i", 0.0369, 0.256, 0.2974], ["H", "2i", 0.2521, 0.0823, 0.607], ["H", "2i", 0.253, 0.4009, 0.9787], ["H", "2i", 0.4534, 0.9617, 0.671], ["C", "2i", 0.1251, 0.9735, 0.0533], ["P", "2i", 0.3564, 0.4553, 0.712], ["O", "2i", 0.2039, 0.8529, 0.9715], ["O", "2i", 0.2121, 0.6018, 0.6718], ["O", "2i", 0.2293, 0.0584, 0.2161], ["O", "2i", 0.229, 0.3375, 0.8521], ["O", "2i", 0.2529, 0.9545, 0.6183], ["O", "2i", 0.2973, 0.3077, 0.5418], ["O", "2i", 0.3174, 0.4509, 0.2065]], "relaxed_in": "r²SCAN+U+rVV10 (U = 2.5 eV on Fe)", "starting_structure": "a measured one from the Crystallography Open Database"}, "ground_state": {"method": "r²SCAN+U+rVV10", "program": "dft", "energy_above_hull_meV_per_atom": 31, "magnetic_order": "antiferromagnetic"}, "notes_on_the_results": {"notes": ["Every transition is moved up by 1.16 eV, which makes the least direct gap 4.16 eV, as in HSE06. The band gap in HSE06 is 4.13 eV, and without phonons nothing is absorbed between the two.", "The transition across r²SCAN+U+rVV10's least direct gap, at the zone-boundary point k = (0.5, 0, 0), is weak: its Kane energy 2|p|²/m is 0.03 eV, as a mean over polarisations. No transition at that point up to 3.0 eV higher has a mean Kane energy of 1 eV. But absorption is strong just above that gap, so the transition across the least direct gap doesn't describe the edge.", "The polarisations' onsets lie close together: their spread, from where one reaches 1 per μm to where all do, is 0.03 eV.", "Up to 11 eV, the mean ε₂, smoothed, has 6 peaks, of which the lowest in energy and the most prominent are 1.2 at 4.5 eV, 2.2 at 5.4 eV, 1.5 at 9.7 eV and 2.3 at 10.6 eV."]}, "run_times": {"this_property": ["HSE06 single point with band energies (26 atoms, 32 k-points, bands at 2 k-points, spin-polarised): 86 s on 16 vCPUs (AMD EPYC).", "r²SCAN+U+rVV10 single point with independent-particle optics, 2 runs (26 atoms, 168 k-points, spin-polarised): 1.9 min (1 k-point for the optics, 48 empty bands) and 25 min (74 empty bands) on 16 vCPUs (AMD EPYC).", "Together these used 7.6 vCPU-hours."]}}